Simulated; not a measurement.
{"material": "amorphous Be₀.₉Ba₀.₁O₀.₈₆N₀.₁ on monolayer MoSe₂", "family": "amorphous insulators on monolayer channels", "design": {"channel": "MoSe2", "host": "Be", "guest": "Ba", "share": 0.1, "nitrogen": 0.1}, "what": "one periodic stack of amorphous Be₀.₉Ba₀.₁O₀.₈₆N₀.₁ and monolayer MoSe₂, with two interfaces", "formula": "Ba9Be79Mo12H8N8O80Se24", "method": "A stack is periodic, with one perfect trigonal prismatic sheet of 12 formula units between the two faces of a film of the insulator. The film was melted and quenched alone by the learned potential PET-MAD, with every mass set to 25 u, and four hydrogens on each face, which extra anions balance (two H₂O in an oxide). Restraints kept it within 21 Å, the anions apart, and each hydrogen on an anion near its face. That potential, with D3's dispersion, laid the sheet on the film and set the stack's height. Then r²SCAN+rVV10 relaxed its atoms for up to about eight steps at Γ, and r²SCAN at one other k-point lined up the sheet and the film's middle by the potentials at their atoms. The insulator's edges are medians over 6 cells of the glass alone, which PET-MAD quenched and r²SCAN relaxed. They are from PBE0 with 1/ε∞ of exact exchange, in one snapshot of PET-MAD's zero-point and 300 K vibrations. The sheet is cut from the 2H crystal, as r²SCAN+rVV10 relaxes that. Its edges are the free sheet's in HSE06, each moved as spin–orbit coupling moves r²SCAN's. The code is our DFT code, but for the crystal, the spin–orbit shifts and the glass's ε∞, which are VASP's.", "check_against_measurements": {"summary": "This method failed its check, against 20 barriers for holes by photoemission on MoS₂ and WS₂ of one or more layers. A change of insulator was 1.31 eV off (root mean square), where 0.5 was allowed and predicting no change gives 1.28. The values were 1.0 eV off, and the worst, one each of TiO₂ and ZnO, 2.5 eV. Three changes of channel on silica were 0.95 eV off, against 0.57. Six conduction edges by internal photoemission were from 0.4 eV too low to 1.4 eV too high. These figures are from before hydrogen was tethered to the anions in the melt. The channel's gap, which the barrier for electrons subtracts, is unchecked, as are the density, the permittivity and the bonds.", "properties": {}}, "caveats": ["The barriers rest on the dipoles of the film's faces, which the potential and the assumed amount of hydrogen set, and the standard errors leave that out. The potential feels no long-range field, and nothing keeps a film unpolarised. So a stack's barriers are for the film's middle, between faces whose own can differ by 2 eV. An insulator that is grown on a sheet may meet it quite differently, and its screening of the sheet's gap isn't included.", "A stack has a gap if r²SCAN gives it over 0.3 eV at its one k-point. The others are averaged in, and the mean is unsound if they are the majority.", "By our own rule, a cell is partly crystallised if its cations' strongest Bragg peak is over half a perfect crystal's. Glassy ones have 0.15 to 0.4 of it, and some lie between.", "The hybrid's gaps of these glasses can miss those of real films by about 2 eV either way. Silica's is 9.9 eV against a measured 8.9 (Afanas'ev and Stesmans, 2000).", "The quick quench leaves defects in some films, such as molecules of water, or silicon with under four anions."], "this_stack": {"electron_barrier_ev": 3.195, "hole_barrier_ev": 1.666, "r2scan_gap_at_one_k_point_ev": 1.655}, "mean_of_all_stacks": {"electron_barrier_ev": 3.432, "hole_barrier_ev": 1.429, "percent_with_a_gap": 93.75}, "partly_crystallised": false, "strongest_bragg_peak_of_the_cations": 0.132, "closest_pair_across_without_hydrogen": {"atoms": "Se–Be", "angstrom": 2.82}, "hydrogens_on_no_anion": 0, "oxygens_with_two_or_more_hydrogens": 0, "quench_ps": 15.9, "structure_from_learned_potential": {"lattice_angstrom": [[11.46, 0.0, 0.0], [-5.73, 9.924, 0.0], [0.0, 0.0, 25.145]], "sites_fractional": [["Mo", 0.1643, 0.6444, 0.066], ["Se", 0.8334, 0.3144, 0.0018], ["Se", 0.8336, 0.313, 0.1329], ["Mo", 0.3324, 0.9809, 0.0663], ["Se", 0.9976, 0.6469, 0.0013], ["Se", 0.0012, 0.6466, 0.1334], ["Mo", 0.1661, 0.1445, 0.0698], ["Se", 0.8321, 0.8124, 0.0027], ["Se", 0.8337, 0.8146, 0.1346], ["Mo", 0.3336, 0.4807, 0.069], ["Se", 0.0005, 0.1456, 0.0033], ["Se", 0.9982, 0.1467, 0.1343], ["Mo", 0.5018, 0.8133, 0.066], ["Se", 0.1679, 0.4783, 0.0013], ["Se", 0.1655, 0.4812, 0.1336], ["Mo", 0.5011, 0.3136, 0.0696], ["Se", 0.164, 0.9799, 0.0023], ["Se", 0.1671, 0.9779, 0.1347], ["Mo", 0.6665, 0.6469, 0.0689], ["Se", 0.3333, 0.3116, 0.0061], ["Se", 0.3332, 0.3137, 0.1355], ["Mo", 0.8317, 0.9788, 0.0683], ["Se", 0.4998, 0.6437, 0.0019], ["Se", 0.4998, 0.6491, 0.1342], ["Mo", 0.6664, 0.1468, 0.0672], ["Se", 0.3329, 0.8135, 0.0005], ["Se", 0.3331, 0.8125, 0.1284], ["Mo", 0.8332, 0.4805, 0.0681], ["Se", 0.5, 0.1493, 0.0014], ["Se", 0.4985, 0.1436, 0.1332], ["Mo", 0.9993, 0.8129, 0.0684], ["Se", 0.6653, 0.4799, 0.0031], ["Se", 0.6681, 0.481, 0.1349], ["Mo", 0.0003, 0.3144, 0.0677], ["Se", 0.6681, 0.9811, 0.001], ["Se", 0.6648, 0.9796, 0.1331], ["Be", 0.3489, 0.9748, 0.8237], ["O", 0.4443, 0.4504, 0.7895], ["O", 0.2345, 0.7625, 0.4171], ["O", 0.3844, 0.4442, 0.5074], ["Be", 0.5255, 0.5979, 0.6561], ["Be", 0.2993, 0.2959, 0.517], ["Be", 0.3304, 0.6117, 0.3645], ["Be", 0.5706, 0.51, 0.7508], ["Be", 0.0893, 0.4157, 0.3231], ["O", 0.0189, 0.5776, 0.4975], ["Be", 0.2444, 0.7032, 0.2907], ["Be", 0.1302, 0.147, 0.7119], ["Be", 0.8134, 0.1809, 0.3336], ["O", 0.3814, 0.6395, 0.757], ["O", 0.4527, 0.5277, 0.2944], ["Be", 0.3611, 0.9834, 0.5795], ["O", 0.3869, 0.8775, 0.7999], ["Be", 0.5274, 0.5442, 0.5149], ["N", 0.0936, 0.7599, 0.6767], ["Be", 0.1847, 0.0301, 0.8765], ["Be", 0.7172, 0.5956, 0.4811], ["O", 0.2151, 0.8317, 0.3178], ["Be", 0.3642, 0.3072, 0.7606], ["O", 0.8747, 0.6487, 0.5949], ["Be", 0.2305, 0.9043, 0.6772], ["O", 0.9624, 0.795, 0.2832], ["Be", 0.5302, 0.8023, 0.6231], ["O", 0.2663, 0.4238, 0.6987], ["O", 0.5956, 0.875, 0.7467], ["Be", 0.9738, 0.5618, 0.3223], ["O", 0.6322, 0.6282, 0.8589], ["N", 0.7074, 0.2976, 0.8288], ["O", 0.5232, 0.0563, 0.7222], ["Be", 0.6833, 0.9546, 0.6955], ["O", 0.9766, 0.0733, 0.7142], ["Be", 0.695, 0.755, 0.3432], ["Be", 0.2323, 0.148, 0.5914], ["N", 0.4498, 0.2793, 0.7142], ["O", 0.3497, 0.9347, 0.6384], ["O", 0.5468, 0.3362, 0.3016], ["Be", 0.1341, 0.9439, 0.5339], ["Be", 0.4991, 0.0479, 0.4915], ["Be", 0.5996, 0.3391, 0.6863], ["Be", 0.9266, 0.1781, 0.7186], ["O", 0.8723, 0.7404, 0.6942], ["O", 0.2685, 0.1689, 0.8971], ["N", 0.3763, 0.0308, 0.4547], ["O", 0.4028, 0.6662, 0.4181], ["N", 0.9667, 0.6456, 0.3714], ["O", 0.6762, 0.4925, 0.7829], ["Be", 0.3138, 0.5821, 0.6992], ["O", 0.5275, 0.3514, 0.8704], ["Be", 0.7434, 0.9457, 0.2862], ["O", 0.3452, 0.1488, 0.3579], ["Ba", 0.8137, 0.361, 0.4418], ["Be", 0.587, 0.4891, 0.6067], ["Be", 0.7014, 0.0232, 0.4901], ["O", 0.307, 0.7157, 0.5089], ["Be", 0.0861, 0.2017, 0.6129], ["O", 0.5216, 0.7577, 0.5656], ["Be", 0.3436, 0.9291, 0.2821], ["O", 0.2174, 0.9212, 0.855], ["O", 0.3148, 0.8161, 0.2417], ["Be", 0.4515, 0.3885, 0.2861], ["O", 0.9143, 0.9321, 0.4281], ["O", 0.2758, 0.0237, 0.717], ["Be", 0.1157, 0.8737, 0.2929], ["O", 0.8738, 0.7077, 0.4704], ["Be", 0.4938, 0.6807, 0.2924], ["Ba", 0.5269, 0.9577, 0.3798], ["O", 0.6046, 0.6587, 0.4747], ["Be", 0.4239, 0.1204, 0.7449], ["Be", 0.8033, 0.9504, 0.4016], ["Be", 0.2345, 0.8812, 0.4522], ["Be", 0.7835, 0.4846, 0.5994], ["O", 0.2063, 0.2297, 0.7628], ["O", 0.8961, 0.9976, 0.296], ["O", 0.7584, 0.6713, 0.3557], ["Be", 0.737, 0.7328, 0.6784], ["Be", 0.5011, 0.9281, 0.7623], ["Be", 0.9997, 0.7636, 0.7246], ["Be", 0.047, 0.9776, 0.3965], ["Be", 0.9886, 0.9437, 0.2809], ["Ba", 0.7933, 0.184, 0.5969], ["Be", 0.7122, 0.3834, 0.7738], ["O", 0.1186, 0.6362, 0.5859], ["Be", 0.4537, 0.1828, 0.3162], ["O", 0.1476, 0.9247, 0.4051], ["Ba", 0.2653, 0.5141, 0.5775], ["N", 0.0956, 0.5498, 0.2933], ["O", 0.0173, 0.9659, 0.5204], ["Be", 0.7594, 0.686, 0.5754], ["O", 0.7053, 0.0551, 0.2928], ["Be", 0.9694, 0.1261, 0.3381], ["O", 0.1861, 0.24, 0.5589], ["O", 0.4356, 0.1272, 0.8081], ["Ba", 0.81, 0.8269, 0.7931], ["O", 0.2054, 0.4406, 0.8067], ["O", 0.7603, 0.8803, 0.6777], ["Be", 0.8996, 0.8551, 0.4847], ["O", 0.6523, 0.4109, 0.6327], ["O", 0.8354, 0.0629, 0.5175], ["Be", 0.3027, 0.4241, 0.3109], ["O", 0.6499, 0.1198, 0.4758], ["O", 0.4647, 0.9669, 0.545], ["O", 0.8364, 0.0933, 0.3848], ["O", 0.1364, 0.8206, 0.505], ["Ba", 0.459, 0.4007, 0.4063], ["O", 0.7749, 0.1196, 0.7083], ["O", 0.2942, 0.2084, 0.4699], ["O", 0.0378, 0.9744, 0.8511], ["Be", 0.5183, 0.7228, 0.7289], ["Be", 0.5814, 0.4826, 0.835], ["O", 0.7828, 0.8181, 0.5408], ["O", 0.0264, 0.3212, 0.7333], ["O", 0.6639, 0.6539, 0.6256], ["O", 0.2957, 0.2933, 0.2962], ["O", 0.9493, 0.0515, 0.6087], ["O", 0.7041, 0.3152, 0.7203], ["Be", 0.637, 0.14, 0.2831], ["Be", 0.2998, 0.056, 0.4058], ["O", 0.5892, 0.8687, 0.4811], ["O", 0.6892, 0.2651, 0.243], ["Be", 0.3877, 0.31, 0.8932], ["O", 0.2285, 0.4582, 0.3535], ["Be", 0.3159, 0.1549, 0.686], ["O", 0.3778, 0.7052, 0.3153], ["Be", 0.3529, 0.5178, 0.7915], ["N", 0.2134, 0.185, 0.6534], ["Be", 0.9993, 0.6967, 0.4832], ["O", 0.5868, 0.9462, 0.6455], ["Be", 0.0831, 0.8801, 0.8254], ["O", 0.8303, 0.5092, 0.2894], ["O", 0.1489, 0.0188, 0.2822], ["Be", 0.8967, 0.979, 0.5522], ["O", 0.7187, 0.252, 0.3382], ["O", 0.6466, 0.537, 0.5425], ["O", 0.664, 0.8244, 0.3904], ["Be", 0.678, 0.1712, 0.7199], ["Be", 0.3262, 0.1064, 0.4963], ["Be", 0.6367, 0.7854, 0.5225], ["O", 0.052, 0.3147, 0.6279], ["O", 0.8496, 0.4163, 0.5712], ["O", 0.4702, 0.0653, 0.2922], ["Be", 0.1032, 0.4001, 0.6796], ["O", 0.9768, 0.2691, 0.3234], ["O", 0.4501, 0.6835, 0.6637], ["Be", 0.9793, 0.5427, 0.5574], ["Be", 0.4587, 0.8282, 0.5286], ["O", 0.7023, 0.4956, 0.4351], ["O", 0.443, 0.4541, 0.6286], ["O", 0.6013, 0.638, 0.7191], ["Be", 0.8774, 0.6795, 0.3233], ["Be", 0.3062, 0.7031, 0.4485], ["N", 0.2799, 0.0582, 0.5588], ["Be", 0.1281, 0.7706, 0.3776], ["O", 0.1733, 0.568, 0.6801], ["Be", 0.6984, 0.352, 0.2968], ["Be", 0.9016, 0.9903, 0.6636], ["Be", 0.1665, 0.7002, 0.5273], ["O", 0.6437, 0.7889, 0.2898], ["Ba", 0.1026, 0.236, 0.8663], ["O", 0.0919, 0.1135, 0.3655], ["Be", 0.9494, 0.7184, 0.6468], ["Be", 0.2158, 0.1441, 0.323], ["Be", 0.1691, 0.3516, 0.7545], ["Be", 0.4811, 0.9768, 0.6663], ["Be", 0.5422, 0.2445, 0.84], ["Ba", 0.0499, 0.1923, 0.46], ["O", 0.0114, 0.7733, 0.7843], ["Be", 0.1328, 0.6587, 0.6476], ["Be", 0.3288, 0.3484, 0.6651], ["Be", 0.5623, 0.7452, 0.4376], ["Be", 0.8256, 0.6293, 0.4036], ["Ba", 0.1698, 0.6545, 0.7869], ["O", 0.3444, 0.4172, 0.9009], ["H", 0.0607, 0.5179, 0.2557], ["H", 0.3794, 0.819, 0.2168], ["H", 0.8443, 0.5203, 0.2516], ["H", 0.6273, 0.2578, 0.2157], ["H", 0.7332, 0.2259, 0.8236], ["H", 0.411, 0.5093, 0.8939], ["H", 0.7599, 0.3545, 0.8604], ["H", 0.642, 0.6351, 0.8968]]}, "structure_after_r2scan": {"lattice_angstrom": [[11.46, 0.0, 0.0], [-5.73, 9.924, 0.0], [0.0, 0.0, 25.145]], "sites_fractional": [["Mo", 0.2503, 0.6359, 0.0712], ["Se", 0.9191, 0.3037, 0.0046], ["Se", 0.9158, 0.3021, 0.1371], ["Mo", 0.4166, 0.9694, 0.069], ["Se", 0.0849, 0.6368, 0.0045], ["Se", 0.084, 0.6372, 0.1369], ["Mo", 0.2514, 0.1366, 0.0708], ["Se", 0.9182, 0.8035, 0.0041], ["Se", 0.9181, 0.8035, 0.1367], ["Mo", 0.4175, 0.4702, 0.0714], ["Se", 0.0853, 0.138, 0.0053], ["Se", 0.0844, 0.1359, 0.1374], ["Mo", 0.5871, 0.8033, 0.0692], ["Se", 0.2502, 0.4703, 0.006], ["Se", 0.2508, 0.4703, 0.1381], ["Mo", 0.5856, 0.3032, 0.071], ["Se", 0.2498, 0.9708, 0.0037], ["Se", 0.2517, 0.9703, 0.1363], ["Mo", 0.7517, 0.6367, 0.0703], ["Se", 0.4187, 0.3039, 0.006], ["Se", 0.4184, 0.3031, 0.1375], ["Mo", 0.9182, 0.97, 0.0705], ["Se", 0.5836, 0.634, 0.0042], ["Se", 0.586, 0.6379, 0.1366], ["Mo", 0.7512, 0.1357, 0.0699], ["Se", 0.4169, 0.8012, 0.0037], ["Se", 0.4221, 0.8041, 0.134], ["Mo", 0.9181, 0.4701, 0.0706], ["Se", 0.5847, 0.1374, 0.0036], ["Se", 0.5826, 0.1321, 0.1351], ["Mo", 0.0848, 0.8039, 0.0704], ["Se", 0.7514, 0.4695, 0.0044], ["Se", 0.7524, 0.4715, 0.1366], ["Mo", 0.0843, 0.3035, 0.0718], ["Se", 0.7533, 0.9705, 0.0034], ["Se", 0.7514, 0.9695, 0.1363], ["Be", 0.3316, 0.9698, 0.8227], ["O", 0.429, 0.449, 0.79], ["O", 0.2191, 0.7694, 0.415], ["O", 0.3676, 0.4417, 0.5055], ["Be", 0.5091, 0.5968, 0.6561], ["Be", 0.2804, 0.2929, 0.5149], ["Be", 0.3117, 0.6189, 0.3617], ["Be", 0.5556, 0.5098, 0.7514], ["Be", 0.0694, 0.4218, 0.3205], ["O", 0.0032, 0.5793, 0.4961], ["Be", 0.2239, 0.7104, 0.2878], ["Be", 0.1157, 0.1447, 0.7125], ["Be", 0.7942, 0.1872, 0.332], ["O", 0.3653, 0.6379, 0.7572], ["O", 0.4356, 0.5354, 0.294], ["Be", 0.3459, 0.9854, 0.5793], ["O", 0.367, 0.8723, 0.7975], ["Be", 0.5098, 0.5448, 0.5138], ["N", 0.0782, 0.7598, 0.6763], ["Be", 0.168, 0.0236, 0.8756], ["Be", 0.7008, 0.5976, 0.4802], ["O", 0.1962, 0.8384, 0.3159], ["Be", 0.3496, 0.3062, 0.7606], ["O", 0.8585, 0.65, 0.5941], ["Be", 0.2155, 0.9051, 0.6774], ["O", 0.9432, 0.8021, 0.2829], ["Be", 0.5156, 0.8027, 0.6227], ["O", 0.2514, 0.4238, 0.699], ["O", 0.5795, 0.8737, 0.7471], ["Be", 0.9567, 0.5685, 0.3209], ["O", 0.6134, 0.6234, 0.8599], ["N", 0.6959, 0.2979, 0.828], ["O", 0.5086, 0.0566, 0.7219], ["Be", 0.6678, 0.9542, 0.6962], ["O", 0.9619, 0.0712, 0.715], ["Be", 0.6766, 0.7596, 0.3417], ["Be", 0.2169, 0.1498, 0.5913], ["N", 0.4358, 0.2782, 0.7148], ["O", 0.3348, 0.9362, 0.6382], ["O", 0.529, 0.3432, 0.3014], ["Be", 0.1176, 0.9464, 0.533], ["Be", 0.4842, 0.0526, 0.4918], ["Be", 0.5843, 0.3389, 0.6857], ["Be", 0.9118, 0.1759, 0.7204], ["O", 0.8567, 0.7407, 0.6935], ["O", 0.2535, 0.1588, 0.8991], ["N", 0.3628, 0.0361, 0.4539], ["O", 0.3859, 0.6714, 0.4154], ["N", 0.9497, 0.6511, 0.3706], ["O", 0.6615, 0.4928, 0.7834], ["Be", 0.2982, 0.5817, 0.6991], ["O", 0.5123, 0.3459, 0.8701], ["Be", 0.7252, 0.9528, 0.285], ["O", 0.3269, 0.1575, 0.3578], ["Ba", 0.7986, 0.3641, 0.4399], ["Be", 0.5704, 0.489, 0.606], ["Be", 0.6846, 0.0267, 0.4906], ["O", 0.2912, 0.7186, 0.5069], ["Be", 0.0705, 0.202, 0.6131], ["O", 0.5038, 0.7579, 0.5649], ["Be", 0.3239, 0.9358, 0.2799], ["O", 0.1993, 0.9146, 0.8537], ["O", 0.2924, 0.8237, 0.2375], ["Be", 0.434, 0.3956, 0.2858], ["O", 0.8957, 0.9364, 0.4276], ["O", 0.2601, 0.0241, 0.7173], ["Be", 0.0968, 0.8808, 0.2922], ["O", 0.857, 0.7104, 0.4693], ["Be", 0.4757, 0.6886, 0.2908], ["Ba", 0.5098, 0.9664, 0.3801], ["O", 0.5858, 0.6601, 0.4734], ["Be", 0.4084, 0.1193, 0.7447], ["Be", 0.7848, 0.9554, 0.4007], ["Be", 0.2187, 0.8872, 0.4507], ["Be", 0.7699, 0.4858, 0.5991], ["O", 0.1916, 0.2284, 0.7634], ["O", 0.8778, 0.0047, 0.2951], ["O", 0.7394, 0.6754, 0.3552], ["Be", 0.7214, 0.7329, 0.6777], ["Be", 0.4848, 0.927, 0.7617], ["Be", 0.9833, 0.7618, 0.7241], ["Be", 0.0296, 0.9834, 0.3962], ["Be", 0.9705, 0.9511, 0.2806], ["Ba", 0.7784, 0.1846, 0.599], ["Be", 0.6987, 0.3846, 0.7733], ["O", 0.1045, 0.638, 0.5848], ["Be", 0.4348, 0.1894, 0.3162], ["O", 0.1317, 0.933, 0.405], ["Ba", 0.2516, 0.5172, 0.5772], ["N", 0.0767, 0.5566, 0.2903], ["O", 0.9999, 0.9674, 0.5199], ["Be", 0.7428, 0.6874, 0.5749], ["O", 0.6865, 0.0621, 0.2905], ["Be", 0.9504, 0.1327, 0.3378], ["O", 0.17, 0.2408, 0.5582], ["O", 0.4216, 0.1225, 0.8084], ["Ba", 0.79, 0.8197, 0.7921], ["O", 0.1918, 0.4378, 0.8084], ["O", 0.7444, 0.8801, 0.6778], ["Be", 0.8821, 0.8575, 0.484], ["O", 0.6368, 0.4112, 0.6318], ["O", 0.818, 0.0652, 0.5184], ["Be", 0.2841, 0.4307, 0.3088], ["O", 0.6352, 0.1244, 0.4756], ["O", 0.4489, 0.9686, 0.5445], ["O", 0.8179, 0.0986, 0.3838], ["O", 0.1203, 0.8232, 0.5036], ["Ba", 0.4437, 0.413, 0.4051], ["O", 0.7602, 0.1186, 0.71], ["O", 0.2721, 0.2037, 0.467], ["O", 0.0214, 0.9711, 0.8509], ["Be", 0.502, 0.7218, 0.7289], ["Be", 0.5642, 0.4785, 0.8355], ["O", 0.7651, 0.8192, 0.5404], ["O", 0.0125, 0.3203, 0.7338], ["O", 0.647, 0.6543, 0.6253], ["O", 0.2775, 0.3, 0.2942], ["O", 0.9333, 0.0518, 0.6091], ["O", 0.6906, 0.3163, 0.7195], ["Be", 0.6164, 0.1455, 0.2815], ["Be", 0.2824, 0.0721, 0.4085], ["O", 0.5731, 0.872, 0.4804], ["O", 0.6715, 0.2743, 0.2424], ["Be", 0.3737, 0.2995, 0.8958], ["O", 0.2089, 0.4654, 0.3506], ["Be", 0.3012, 0.1553, 0.6857], ["O", 0.3589, 0.7137, 0.3124], ["Be", 0.3382, 0.5173, 0.7919], ["N", 0.1976, 0.1853, 0.6534], ["Be", 0.9829, 0.6989, 0.482], ["O", 0.5721, 0.9465, 0.6455], ["Be", 0.0642, 0.8747, 0.8249], ["O", 0.8112, 0.5171, 0.2889], ["O", 0.1309, 0.0261, 0.2812], ["Be", 0.8802, 0.9802, 0.5525], ["O", 0.6988, 0.2571, 0.3382], ["O", 0.6292, 0.539, 0.5416], ["O", 0.6462, 0.8296, 0.3888], ["Be", 0.6636, 0.1715, 0.7203], ["Be", 0.3111, 0.1084, 0.4964], ["Be", 0.6194, 0.7868, 0.5218], ["O", 0.038, 0.3163, 0.6276], ["O", 0.8366, 0.4175, 0.5712], ["O", 0.4506, 0.0723, 0.2905], ["Be", 0.0886, 0.3997, 0.6798], ["O", 0.9569, 0.2749, 0.3214], ["O", 0.4348, 0.6832, 0.6634], ["Be", 0.9656, 0.543, 0.5562], ["Be", 0.4425, 0.8304, 0.5276], ["O", 0.6849, 0.4975, 0.4342], ["O", 0.4263, 0.4536, 0.628], ["O", 0.585, 0.6366, 0.7191], ["Be", 0.8591, 0.6851, 0.3227], ["Be", 0.2898, 0.7083, 0.4463], ["N", 0.2642, 0.0601, 0.5583], ["Be", 0.1114, 0.7779, 0.3767], ["O", 0.1581, 0.5679, 0.6796], ["Be", 0.681, 0.3592, 0.2973], ["Be", 0.8866, 0.9894, 0.6641], ["Be", 0.1516, 0.7033, 0.5259], ["O", 0.6262, 0.7953, 0.288], ["Ba", 0.0896, 0.231, 0.8667], ["O", 0.0733, 0.1199, 0.3651], ["Be", 0.9345, 0.7198, 0.6459], ["Be", 0.1978, 0.1514, 0.3225], ["Be", 0.1545, 0.3497, 0.7554], ["Be", 0.4669, 0.9782, 0.6657], ["Be", 0.529, 0.2405, 0.8395], ["Ba", 0.0283, 0.1931, 0.4614], ["O", 0.9913, 0.7674, 0.784], ["Be", 0.1177, 0.659, 0.6468], ["Be", 0.3111, 0.3491, 0.6643], ["Be", 0.545, 0.7491, 0.4361], ["Be", 0.8082, 0.6331, 0.403], ["Ba", 0.1503, 0.6493, 0.786], ["O", 0.3295, 0.4053, 0.906], ["H", 0.0401, 0.5244, 0.2529], ["H", 0.3642, 0.8272, 0.2164], ["H", 0.8226, 0.5265, 0.2507], ["H", 0.6052, 0.2716, 0.2184], ["H", 0.7271, 0.2301, 0.8227], ["H", 0.3924, 0.497, 0.8965], ["H", 0.7464, 0.3558, 0.8598], ["H", 0.6213, 0.6303, 0.8979]]}, "definitions": "The barrier for holes is the channel's valence edge less the insulator's, and that for electrons is the insulator's conduction edge less the channel's. By our own rule, the glass's valence edge passes over one filled level for every 20 anions, which in oxides usually puts it 0.2 to 0.7 eV under the highest, and with nitrogen can put it further. Its conduction edge passes over up to as many empty levels that are spread over fewer than ten atoms.", "run_times": ["r²SCAN and HSE06 on the channel in our DFT code, 2 runs (3 to 12 atoms): 10 to 58 s each on 16 vCPUs (AMD EPYC).", "melt, quench and vibrations of the glass with PET-MAD, 6 runs (143 atoms): 3,518 to 4,256 s each on 4 vCPUs (AMD EPYC).", "r²SCAN relaxation of the glass in our DFT code, 6 runs (143 atoms): 93 to 557 s each on 16 vCPUs (AMD EPYC, Intel Xeon).", "levels of the glass in our DFT code, once with HSE06 and twice with dielectric-dependent PBE0, 6 runs (143 atoms): 152 to 284 s each on 16 vCPUs (AMD EPYC, Intel Xeon).", "melt and quench of the film with PET-MAD, 16 runs (184 atoms): 2,862 to 7,077 s each on 4 vCPUs (AMD EPYC).", "relaxation of the sheet on the film with PET-MAD and D3, 16 runs (220 atoms): 398 to 995 s each on 4 vCPUs (AMD EPYC, Intel Xeon).", "r²SCAN+rVV10 relaxation of the stack in our DFT code, 16 runs (220 atoms): 69 to 180 s each on 16 vCPUs (AMD EPYC, Intel Xeon)."]}